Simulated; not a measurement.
{"fragment": "CC(O)CCO", "formula": "C4O2", "face": "Mo(321)", "about": "Part of a network of reactions for the thermal atomic layer deposition of Mo on itself. The slab was cut from the crystal at rev-vdW-DF2's lattice (a = 3.149 Å), and is 8.2 Å thick, with its lowest 45% of atoms held. It has narrow (110) terraces, between close-packed steps. In rev-vdW-DF2's tests of this slab with Cl, CO and an adatom, a finer k-mesh than the energies' moved an energy of adsorption by up to 0.02 eV (0.9%), a wider cell (where the site was the same) by 0.010 eV (0.5%), and more held layers by 0.007 eV (0.4%), where the percentages are of those energies' mean size.", "method": "Plane-wave PAW DFT. rev-vdW-DF2 made the structures and vibrations, from starts that learned potentials proposed, and r²SCAN+rVV10, optB88-vdW and RPBE are single points on those structures. optB88-vdW is close kin to rev-vdW-DF2, so their agreement shows little, and RPBE has no dispersion, so it binds large fragments too weakly. A star marks what is adsorbed. Each fragment is alone in its cell on a clean face, where a film that grows is crowded and rough. Energies are electronic, with no zero-point energy unless they say so. The slab is Mo66, with its lowest 30 atoms held, in a cell of 1.11 nm² by 22.5 Å, with a dipole correction. Its k-mesh is 2×2 shifted for structures and 3×3 for energies, which are extrapolated from a Gaussian smearing of 0.2 eV. Each energy had a search for lower electronic states. rev-vdW-DF2's also tested for a magnet, and the other methods have spin only where it found one. Free molecules and solids were relaxed in rev-vdW-DF2 too, in cells and meshes of their own, and each method has one cutoff for them and the slab. Atoms count as bonded within 1.22 times the sum of their covalent radii plus 0.1 Å, and hollows of different stacking aren't told apart. Wavenumbers are with the slab held still, so by the reduced mass the stretch of a bond to one of its atoms is too low, by up to about half where that atom is much the lighter.", "search": "The learned potential PET-MAD relaxed 112 starts, which were made by docking it at random sites. It then tried 96 changes to the lowest. Another learned potential relaxed 144 more starts. DFT relaxed 2 of the proposed structures.", "known_errors": ["Against 9 binding energies of H, O and small molecules on Ru, Rh and Ir, derived from measurements, the mean absolute error was 0.33 eV (29% of the mean size) in rev-vdW-DF2, 0.49 (43%) in r²SCAN+rVV10, 0.33 (29%) in optB88-vdW and 0.29 (25%) in RPBE. In rev-vdW-DF2, all of them were too strong. RPBE's error is mostly that of NH₃ and two alkanes, which it binds too weakly or not at all. In rev-vdW-DF2, 7 differences between them of over 0.2 eV (0.61 on average) were 25% off, and 100% had the right sign. So rev-vdW-DF2 missed our pass mark (0.2 eV and 25%, with differences under 50% off and 85% right in sign). Trends between faces are barely tested. No measured case had a halogen, a precursor or a large ligand, or was on Mo or a compound.", "No measured case had B, Si, P, a bare cluster or a C–C scission, and the error in an energy of formation grows with each atom.", "A random 75 early fragments were searched again, about three times as hard and from another seed. In rev-vdW-DF2 that found a state over 0.1 eV lower (3% of a mean formation energy) in 6 of them, by at most 0.8 eV. The larger ones among them had had about 50 to 65 starts on PET-MAD, where later ones have 112."], "first_starts_that_became_something_else_on_PET-MAD": {"OCCCCO*": 1, "CCCCO* + O*": 1, "cyclo[C(CO)C(O)C]*": 1, "2 CCO*": 1, "others": 1}, "formation_energy_eV": {"reaction": "4 CH4(g) + 2 H2O(g) → CC(O)CCO* + 10 H2(g)", "rev-vdW-DF2": 3.29, "r²SCAN+rVV10": 3.8, "optB88-vdW": 3.39, "RPBE": 5.42, "range": "2.13 eV, 54% of their mean size (0.51 eV without RPBE)", "signs": "agree"}, "in_rev-vdW-DF2": {"bonded": "C to 4 Mo; C to 3 Mo (×2); O to 2 Mo (×2); C to 2 Mo", "bonds_to_the_slab_Å": {"C1–Mo(s)": [2.13, 2.15, 2.23, 2.38], "C2–Mo(s)": [2.35, 2.58, 2.65], "O3–Mo(s)": [2.14, 2.16], "C4–Mo(s)": [2.16, 2.32], "C5–Mo(s)": [2.11, 2.32, 2.64], "O6–Mo(s)": [2.14, 2.28]}, "own_bonds_Å": {"C1–C2": 1.43, "C2–O3": 1.4, "C2–C4": 1.44, "C4–C5": 1.46, "C5–O6": 1.36}, "bader_charge_e": -2.9, "bader_charges_e": {"C1": -0.86, "C2": 0.36, "O3": -1.05, "C4": -0.4, "C5": 0.12, "O6": -1.06}, "work_function_eV": {"clean": 4.45, "with_it": 4.76}, "d_band_centre_of_the_bonded_atoms_when_clean_eV": -0.2, "largest_move_of_a_slab_atom_Å": 0.19, "wavenumbers_cm-1": "210 229 296 327 371 386 396 414 439 505 586 614 803 828 934 1083 1177 1248", "poses_and_their_eV_above_it_on_the_structures_mesh": [["C to 4 Mo; C to 3 Mo (×2); O to 2 Mo (×2); C to 2 Mo", 0.0], ["C to 4 Mo; C to 3 Mo (×2); O to 2 Mo; C to 2 Mo; O to 3 Mo", 0.4]], "structure_Å": "C1 0.00 0.00 0.17; C2 -1.12 0.50 0.90; O3 -1.98 -0.45 1.49; C4 -1.58 1.83 0.62; C5 -3.01 2.14 0.57; O6 -3.94 1.74 1.48; Mo(s) 0.62 -1.26 -1.46; Mo(s) -1.37 0.74 -1.42; Mo(s) 1.51 1.24 -0.68; Mo(s) -1.40 -1.92 0.05; Mo(s) -3.60 -0.06 0.12; Mo(s) -0.52 3.21 -0.66; Mo(s) -3.47 2.59 -1.44; Mo(s) -5.59 1.82 0.12"}, "run_times": ["a search for a fragment's poses with the learned potential PET-MAD (72 atoms): 731 s on 16 vCPUs (Intel Xeon).", "relaxations with a learned potential, and not DFT (72 atoms): 32 s on one shared H100.", "rev-vdW-DF2 relaxation of a slab, 3 runs (66 to 72 atoms): 29 to 259 s each on 16 vCPUs (AMD EPYC, Intel Xeon).", "rev-vdW-DF2 single point on a slab, with a search for lower electronic states, 3 runs (66 to 72 atoms): 15 to 548 s each on 16 vCPUs (AMD EPYC, Intel Xeon).", "r²SCAN+rVV10 single point on a slab, with a search for lower electronic states, 2 runs (66 to 72 atoms): 109 to 146 s each on 16 vCPUs (AMD EPYC).", "optB88-vdW single point on a slab, with a search for lower electronic states, 2 runs (66 to 72 atoms): 31 to 146 s each on 16 vCPUs (AMD EPYC, Intel Xeon).", "RPBE single point on a slab, with a search for lower electronic states, 2 runs (66 to 72 atoms): 29 to 36 s each on 16 vCPUs (AMD EPYC).", "rev-vdW-DF2 force constants of an adsorbate by finite differences in the DFT code (72 atoms): 590 s on 16 vCPUs (AMD EPYC)."]}